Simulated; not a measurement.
{"formula": "Cu2TiS3", "space_group": "Cmc2_1", "property": "refractive index and optical absorption", "method": {"name": "r²SCAN by independent particles, moved to HSE06's gap, without excitons, local fields, phonons or spin–orbit coupling", "program": "dft", "known_error": "In our tests on 54 crystals with direct gaps over 1.2 eV, it missed the refractive index measured below the gap by 3% on average, while Abbe numbers were about a quarter too high, and absorption near the edge was often only half the measured."}, "notes": ["The onsets share the error of HSE06's gap. In our tests on nine compounds of Cu with an early transition metal, HSE06 was usually too wide, by 0.3 eV on average, and in two such oxides of Ag it was within 0.25.", "Coordinates of k are in the reciprocal axes of the conventional cell.", "The remaining notes are on the crystal's structure and ground state.", "r²SCAN puts Cu's and Ag's filled d levels too high, so such a compound's gap is typically 0.6 to 1.1 eV too narrow, and can close."], "caution": "Some of these results are doubtful; see the notes after them.", "structure": {"cell": {"a": 10.96, "b": 6.468, "c": 6.284}, "sites": [["Cu", "8b", 0.1684, 0.1668, 0], ["Ti", "4a", 0, 0.3378, 0.4685], ["S", "4a", 0, 0.3209, 0.8414], ["S", "8b", 0.1665, 0.1626, 0.3608]], "relaxed_in": "r²SCAN", "starting_structure": "a calculated one from the Alexandria database"}, "values": {"refractive_index_at_long_wavelengths": 3.35, "electronic_permittivity": 11.2, "refractive_index_at_589_nm": 5.08, "refractive_index_at_589_nm_by_polarisation": {"along a": 5.48, "along b": 5.0, "along c": 4.78}, "birefringence_at_long_wavelengths": 0.351, "birefringence_at_589_nm": 0.692, "abbe_number": null, "onset_of_direct_absorption_at_1_per_μm_eV": 1.11, "onset_above_band_gap_eV": 0.16, "onset_of_direct_absorption_at_10_per_μm_eV": 2.02, "direct_absorption_at_589_nm_per_μm": 21, "efficiency_of_an_ideal_solar_cell_0.5_μm_thick_by_direct_absorption_percent": 25.4}, "ground_state": {"method": "r²SCAN", "program": "dft", "energy_above_hull_meV_per_atom": 48, "magnetic_order": "none"}, "notes_on_the_results": {"notes": ["Every transition is moved up by 0.64 eV, which makes the least direct gap 1.10 eV, as in HSE06. The band gap in HSE06 is 0.94 eV, and without phonons nothing is absorbed between the two.", "The transition across r²SCAN's least direct gap, at the zone-boundary point k = (1, 0, 0), is weak: its Kane energy 2|p|²/m is 0.10 eV, as a mean over polarisations (0.31 along a, 0.00 along b and 0.00 along c). The first transition at that point whose mean Kane energy is 1 eV or more lies 2.04 eV higher.", "Some polarisation reaches 1 per μm at 1.10 eV, and at 1.48 eV all of them do, a spread of 0.38 eV. By axis, it is first reached at 1.10 eV along a, 1.45 eV along b and 1.48 eV along c.", "Up to 8 eV, the mean ε₂, smoothed by 0.1 eV, has peaks of 20 at 2.4 eV, 14 at 3.2 eV and 7.8 at 6.7 eV.", "Light of 589 nm lies above the direct gap, so the index there is the real part of a complex one, which we haven't tested and which can change fast with the wavelength. The mean index doesn't rise from 656 nm to 486, where it is 4.22 and 2.95, so it has no Abbe number.", "Sunlight (AM1.5G) offers 51.2 mA/cm² above the band gap of 0.94 eV, of which a film 500 nm thick on a mirror, with no reflection at its front, absorbs 42.4 by direct transitions. With only the radiative loss of a perfect absorber with that gap, a film's efficiency would be 25.4%. That is as uncertain as the absorption near the edge.", "The shift exceeds the gap that it corrects, so the strength of the absorption near the edge is uncertain.", "The remaining notes are on the crystal's structure and ground state.", "Another structure of this formula, one built by analogy with a form of Cu₂TiTe₃, in space group C2/m, lies 28 meV per atom below the crystal."]}, "run_times": {"this_property": ["HSE06 single point with band energies (12 atoms, 105 k-points, bands at 3 k-points): 31 s on 16 vCPUs (AMD EPYC).", "HSE06 single point (12 atoms, 105 k-points): 27 s on 16 vCPUs (AMD EPYC).", "r²SCAN single point with independent-particle optics (12 atoms, 144 k-points, 36-point k-mesh for the optics, 123 bands, k·p interpolation between the k-points): 61 s on 4 vCPUs (AMD EPYC).", "r²SCAN single point with independent-particle optics (12 atoms, 144 k-points, 1 k-point for the optics, 25 empty bands): 36 s on 4 vCPUs (AMD EPYC).", "Together these used 22 vCPU-minutes."]}}